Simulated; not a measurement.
{"formula": "MnCu3", "space_group": "I4/mmm", "property": "surface energy and work function", "of": {"face": "(1 0 1)", "terminations": ["half a plane of Cu, with Mn at 0.82 Å beneath it as cut", "half a plane of Cu, with Cu at 0.82 Å and Cu at 1.63 Å beneath it as cut"]}, "method": {"name": "r²SCAN on a slab", "program": "dft", "known_error": "In our r²SCAN tests on four faces of Fe and Ni, work functions were 0.25 to 1.0 eV too low, and Fe's mean surface energy matched measurement; other magnets' are untested."}, "notes": ["The slab was started in the crystal's magnetic order, and no other was tried at the face.", "The surface stress is rough: in our test on one face of a metal, it went from 0.8 to 1.9 N/m with the mesh and the thickness.", "The moments are sizes, for each element's outermost atoms, however deep those lie. Each is within a sphere whose radius is about 0.4 of its atom's shortest bond, so a change in that bond at the face changes the value by that alone.", "The cut leaves half of one plane on each side, and a face that ends in a whole plane can have very different values.", "The cut breaks 33.3 Cu–Cu (2.57 to 2.59 Å) and 33.3 Mn–Cu (2.57 to 2.59 Å) bonds per nm², for the two new faces together.", "The slab's two sides differ, so its energy and stress are their means, and any pair of numbers is in the order of the terminations.", "The slab is bare and stoichiometric. A learned potential (PET-OMat) chose its cut and starting positions, from which r²SCAN relaxed it, with its middle held. A reconstruction may have been missed, and no other thickness was tried.", "The remaining notes are on the crystal's structure and ground state.", "r²SCAN can give a metal moments that are too large, or that the real one lacks, and can choose the wrong order."], "values": {"mean_surface_energy_J_per_m2": 1.87, "work_function_eV": [4.13, 4.34], "mean_tensile_surface_stress_averaged_over_directions_N_per_m": 1.4, "outer_atoms_move_out_from_slab_middle_A": [{"Cu": -0.25}, {"Cu": -0.22}], "moment_within_spheres_of_topmost_atoms_μB": [{"Mn": 4.12}, {"Mn": 3.82}], "their_moment_within_spheres_in_the_crystal_μB": [{"Mn": 3.87}, {"Mn": 3.87}]}, "structure": {"cell": {"a": 3.641, "c": 7.394}, "sites": [["Mn", "2a", 0, 0, 0], ["Cu", "2b", 0, 0, 0.5], ["Cu", "4d", 0, 0.5, 0.25]], "relaxed_in": "r²SCAN", "starting_structure": "a calculated one from the Alexandria database", "slab": {"atoms": 32, "thickness_A": 13.1, "surface_cell": {"a": 4.51, "b": 6.84, "gamma": 103.2}}}, "ground_state": {"method": "r²SCAN", "program": "dft", "energy_above_hull_meV_per_atom": 12, "magnetic_order": "ferromagnetic"}, "notes_on_the_results": {"notes": ["Another cut of this face gives 1.84 J/m², as the mean of its two sides.", "Another cut of this face gives 1.94 J/m²."]}, "run_times": {"this_property": ["The learned potential PET-OMat, first guess at the structure, which DFT may not use (4 atoms): 12 s on 4 vCPUs (AMD EPYC).", "The learned potential PET-OMat, screening and relaxations of candidate slabs, 3 runs (at most 96 atoms): from 18 s (1 face) to 2.0 min (13 faces) on 16 vCPUs, summing to 2.8 min.", "r²SCAN relaxation in a fixed cell, 5 runs (spin-polarised, cell with vacuum, 4 steps): from 21 s (12 atoms, 100 k-points) to 2.6 min (32 atoms, 48 k-points) on 16 vCPUs (AMD EPYC), summing to 5.8 min.", "r²SCAN single point, 7 runs (spin-polarised): from 26 s (12 atoms, 225 k-points, cell with vacuum) to 3.2 min (32 atoms, 96 k-points, cell with vacuum) on 16 vCPUs (AMD EPYC), summing to 8.7 min.", "r²SCAN single point, 3 runs (4 atoms, spin-polarised): from 55 s (4,050 k-points) to 94 s (4,092 k-points) on 4 vCPUs (AMD EPYC), summing to 3.5 min.", "Together these used 4.9 vCPU-hours.", "These runs were for 5 cuts of its faces together."]}}